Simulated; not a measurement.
{"film": "amorphous InGaZnO₄ of low density (5.24 g/cm³)", "defect": "one added H", "method": "Plane-wave PAW DFT in VASP 6.6.1, with the potentials In_d, Ga_d_GW, Zn, O and H, at 450 eV, in a periodic amorphous cell of about 72 metal atoms, made self-consistent at the one k-point (¼, ¼, ¼). Each run begins with a rough one in PBEsol, which in a charged cell gives a BRMIX warning, as it starts from neutral atoms. Every run is a single point at a structure that r²SCAN relaxed in our DFT code, in a cell that a learned potential had quenched. A defect's structure is a minimum from a search about one site. It needn't be the lowest there, nor its charge the stable one. The cell has one defect for about 100 O, and a uniform background cancels any charge. Its O are matched to the perfect film's by the least movement, which also names any vacant site, and a distance from the defect is from the nearest of that site and its H. r²SCAN and LAK are meta-GGAs, and HSE06 is a screened hybrid. A shift is a core electron's binding energy, as XPS sees it, less its element's mean in the perfect cell. An initial-state shift has no hole, and is that of the depth of r²SCAN's 1s level, for the metals too. A shift with the hole comes from the cost in total energy of taking an electron from one atom's O 1s, In 3d, Ga 2p or Zn 2p shell and out of the cell, while the valence electrons relax, without spin, and the atoms and the other core electrons are held. That cost less the 1s level's depth is set against its mean over eight O, or two atoms of that metal, drawn at random from the perfect cell, and the difference is added to the initial-state shift. A defect's cell is aligned with the perfect one on the levels of the half of the atoms that lie furthest from the defect. The atoms described are any hydroxyl's O, the nearest metal to any H on metal and, where electrons are trapped, the nearby metal or pair of metals whose spheres gain most s electrons in r²SCAN. Beside an H, those must also match the metals that hold the electrons in our DFT code. If that leaves no O or no metal, the most changed one is added, which is that within 4 Å whose 1s level the defect moves most, up or down. In, Ga and Zn count as bonded to O within 2.65, 2.35 and 2.5 Å, and to H within 2.45, 2.2 and 2.25, and H to O within 1.3.", "film's_making": "The film is modelled by 8 cubic, periodic and stoichiometric cells of 168 atoms, with no surface and no hydrogen of their own. A learned potential cooled each from a melt, at 10 K/ps from 1,900 to 700 K, in a swollen box that it then released, which left it less dense, with wider voids. r²SCAN relaxed the cells to zero pressure, though a cube keeps a shear stress of about 1 GPa, and aged them: it put a vacancy (neutral, and +2) or a proton at each O, or a hydride beside each metal atom, relaxed, undid that and relaxed again, and kept any form that was over 0.04 eV lower with no O–O or metal–metal bond. A wider search can still find lower ones. A sputtered or ALD film isn't made so, and its structure may differ.", "known_errors": "An initial-state shift can have the wrong sign beside a defect: in our first 450 or so defects, r²SCAN's hole added 0.4 to 1.0 eV at a hydroxyl, and took 0.3 to 1.0 eV from a metal with trapped electrons, 0.2 ± 0.1 from a hydride's metal and 0.1 ± 0.2 from an O beside a vacancy. Beside a charged defect that was alone, with no free carriers, the shifts would be roughly 0.2 eV higher for each positive charge and lower for each negative one, which can be 100% of them, and that isn't added. The few drawn atoms leave the zero of the shifts with a hole unsure by about 0.04 eV, or 8% of a shift of 0.5 eV. In five defects' cells, a cutoff of 600 eV or four k-points moved r²SCAN's shifts by at most 0.01 eV, or 2% of their mean size. Between gases, such shifts were within about 5% of those of PySCF with all electrons, though each metal had only two or three gases. No larger cell was tried, and no second code has repeated a film.", "lab_check": "Against hydroxyls' measured O 1s shifts in eight crystalline hydroxides and oxyhydroxides, r²SCAN's were 14% (0.16 eV) off on average, mostly too small, which passes our bar of 25%. LAK's and HSE06's were 12% off. In amorphous InGaZnO₄, ZnGa₂O₄ and ZnAl₂O₄, seven separations of O 1s from a metal's line, less the same in that metal's own oxide, were 92% (0.23 eV) off in r²SCAN, which misses that bar, though the sources themselves scatter by 0.1 to 0.3 eV. The shifts of metal–metal bonds in GaSe and InSe had the right sign and were 33% too small, but are too few for a test. No shift at a vacancy or a hydride was checked.", "series": "XPS shifts: added H atoms in amorphous InGaZnO₄ of low density (5.24 g/cm³)", "cell": {"name": "cell 2, site 87", "atoms_with_no_defect": "In24 Ga24 Zn24 O96", "side_Å": 13.11, "film's_density_g/cm³": 5.24}, "charge": "+1", "hydrogen_is": "a hydroxyl", "atoms_within_4_Å_of_the_defect_or_described_below,_by_their_numbers_in_this_cell,_xyz_in_Å": "H 168: 0.00 0.00 0.00; O 87: -0.62 0.38 -0.67; O 102: 1.17 0.05 1.41; In 0: 0.17 2.34 -1.03; Zn 64: -0.04 1.37 2.20; Ga 28: 0.96 -1.77 1.80; In 1: -2.71 -0.11 -0.47; O 105: 0.01 -2.75 0.60; Zn 63: -0.64 -0.67 -2.67; O 128: 0.41 2.93 0.95; O 133: -1.74 0.65 2.57; O 103: -2.08 -1.77 -1.65; O 165: 2.40 2.00 -1.04; O 141: 0.84 0.67 -3.16; Ga 34: 2.96 0.41 1.84; Zn 51: -1.22 -3.26 -0.73; O 159: -3.05 -1.48 1.14; O 129: 2.55 -2.41 1.09; Ga 39: 1.60 -3.32 -0.43; O 137: 2.30 -2.38 -1.93; O 81: -1.95 0.77 -3.28; O 132: 0.37 -1.69 3.55; O 125: -1.76 3.24 -1.43", "atoms": [{"line": "O 1s of atom 87", "is": "a hydroxyl's O", "neighbours_(and_how_many_O_each_metal_has)": "In at 2.14 Å (5 O), In at 2.16 Å (5 O), Zn at 2.26 Å (5 O); H at 0.984 Å", "from_the_defect_Å": 0.98, "in_the_perfect_film": "Zn at 2.00 Å (5 O), In at 2.04 Å (5 O), In at 2.05 Å (5 O)", "moved_from_there_Å": 0.15, "initial-state_shift_in_r²SCAN_eV": 1.19, "of_which_the_change_from_the_perfect_film_eV": 1.66, "shift_with_the_hole_eV": {"r²SCAN": 1.69, "LAK": 1.83, "HSE06": 1.73}}, {"line": "Ga 2p of atom 34", "is": "the most changed metal within 4 Å", "neighbours": "O at 1.83, 1.83, 1.86 and 1.88 Å; nearest metal Ga at 2.97 Å", "from_the_defect_Å": 3.51, "in_the_perfect_film": "O at 1.82, 1.83, 1.85 and 1.85 Å; nearest metal Ga at 3.11 Å", "moved_from_there_Å": 0.14, "initial-state_shift_in_r²SCAN_eV": 0.11, "of_which_the_change_from_the_perfect_film_eV": 0.35, "shift_with_the_hole_eV": {"r²SCAN": 0.17, "LAK": 0.15, "HSE06": 0.19}}], "other_atoms_within_4_Å": {"columns": "the atom (and its neighbours), its distance from the defect in Å, its initial-state shift in r²SCAN, and the change in that from the perfect film, in eV", "rows": ["O 102 (Ga2Zn) 1.83 0.30 0.56", "In 0 (5 O) 2.56 0.07 0.32", "Zn 64 (4 O) 2.59 -0.04 -0.13", "Ga 28 (4 O) 2.70 -0.10 -0.02", "In 1 (5 O) 2.75 0.45 0.29", "O 105 (Ga2Zn) 2.81 -0.25 -0.27", "Zn 63 (5 O) 2.83 -0.11 0.34", "O 128 (In2Zn2) 3.11 -0.07 0.03", "O 133 (GaZn2, was Ga2Zn) 3.17 -0.34 -0.62", "O 103 (In2Zn2) 3.19 0.08 0.38", "O 165 (InGa2Zn) 3.29 -0.16 0.04", "O 141 (InGaZn, was InGaZn2) 3.34 -0.42 0.03", "Zn 51 (4 O) 3.56 -0.34 0.04", "O 159 (InGa2) 3.58 0.43 0.37", "O 129 (Ga2Zn) 3.67 -0.46 0.15", "Ga 39 (5 O) 3.71 -0.56 0.01", "O 137 (InGa2) 3.83 0.13 0.16", "O 81 (In2Zn2) 3.89 -0.08 0.21", "O 132 (Ga2Zn) 3.95 0.43 0.40", "O 125 (In3Zn) 3.96 -0.26 0.04"]}, "initial-state_shifts_in_r²SCAN_of_the_cell's_95_O_other_than_a_hydroxyl's": {"mean_change_from_the_perfect_film_of_the_13_within_4_Å_eV": 0.11, "greatest_eV": {"here": 1.04, "at_the_same_sites_in_the_perfect_film": 0.97}, "number_over_+0.8_eV": {"here": 4, "at_the_same_sites_in_the_perfect_film": 1}}, "rough_addition_to_the_shifts_beside_the_defect_if_it_were_alone,_with_no_background_or_free_carriers,_as_a_point_charge_in_the_film's_calculated_static_permittivity_eV": 0.26, "mean_seconds_for_one_hole_on_16_vCPUs,_with_the_last_two_starting_from_r²SCAN's_orbitals": {"the start in PBEsol": 334, "r²SCAN": 570, "LAK": 648, "HSE06": 3493}, "run_times": ["r²SCAN ground state, with core levels and field gradients, in VASP, 2 runs (168 to 169 atoms): 1,088 to 1,602 s each on 16 vCPUs (AMD EPYC).", "single points with a core hole in r²SCAN, then LAK, then HSE06, in VASP, 2 runs (169 atoms): 5,009 to 5,084 s each on 16 vCPUs (AMD EPYC).", "LAK ground state, with core levels and field gradients, in VASP (169 atoms): 545 s on 16 vCPUs (AMD EPYC).", "HSE06 ground state, with core levels and field gradients, in VASP (169 atoms): 3,098 s on 16 vCPUs (AMD EPYC)."]}